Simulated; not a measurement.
{"formula": "BaAg2SnSe3S", "space_group": "P1", "property": "Seebeck coefficient against doping and temperature", "of": {"carriers": "holes"}, "method": {"name": "Boltzmann equation at a constant relaxation time, on r²SCAN's bands with spin–orbit coupling and without rVV10", "program": "The DFT code and BoltzTraP2 26.3.1", "known_error": "In our tests on 18 doped crystals with gaps under 1 eV in r²SCAN, it missed 76 measured coefficients by 24 μV/K in the median, and nine in ten by under 100."}, "notes": ["BoltzTraP2 interpolated the bands from 357 k-points that symmetry leaves distinct, and misses further points near the edges by about 1 meV.", "The undoped values hang on the gap, and the coefficient above all on the assumption that electrons and holes have the same relaxation time. At 300 K they hold only for a perfect crystal, since a real one's defects can outnumber so few carriers.", "Each mass is that of one parabolic band with as many holes and the same conductivity or Seebeck coefficient. Those are of the holes alone, and count the undoped crystal's own among them.", "The values without an axis are for grains of all orientations side by side. In so low a symmetry the axes are the conductivity's principal ones, which are found anew at each doping and temperature.", "While one sign of carrier conducts, the coefficient depends on how the relaxation time changes with energy, and not on its length. The second set of values has scattering in proportion to the density of states, which in doped crystals missed measurements by more, nearly always falling short, and sometimes had the wrong sign.", "The highest power factor is sought among the dopings of 10¹⁷ to 10²¹ per cm³ that give the coefficient the carriers' own sign, and leave the Fermi level within 0.5 eV of the gap.", "Doping only moves the Fermi level in the static crystal's bands, which is crude at 10²¹ per cm³. Phonon drag and polarons are left out, and whether the crystal can be so doped or so heated isn't calculated.", "The remaining notes are on the crystal's structure and ground state.", "r²SCAN+rVV10 puts Cu's and Ag's filled d levels too high, so such a compound's gap is typically 0.6 to 1.1 eV too narrow, and can close."], "caution": "Some of these results are doubtful; see the notes after them.", "values": {"net_doping_per_cm3": [1e+18, 1e+19, 1e+20, 1e+21], "seebeck_coefficient_microvolt_per_K": {"300 K": [382, 194, 61, null], "600 K": [452, 280, 113, null], "900 K": [141, 317, 155, null]}, "seebeck_coefficient_with_scattering_by_density_of_states_microvolt_per_K": {"300 K": [330, 149, 34, null], "600 K": [388, 228, 70, null], "900 K": [47, 254, 102, null]}, "seebeck_coefficient_by_axis_microvolt_per_K": {"best conducting": {"300 K": [383, 194, 61, null], "600 K": [459, 280, 113, null], "900 K": [114, 322, 154, null]}, "second": {"300 K": [382, 194, 61, null], "600 K": [446, 280, 113, null], "900 K": [191, 313, 155, null]}, "third": {"300 K": [381, 193, 61, null], "600 K": [449, 280, 113, null], "900 K": [100, 314, 156, null]}}, "conductivity_over_relaxation_time_1e18_per_ohm_m_s": {"300 K": [0.069, 0.68, 6.1, null], "600 K": [0.067, 0.64, 5.9, null], "900 K": [0.17, 0.62, 5.7, null]}, "conductivity_over_relaxation_time_by_axis_1e18_per_ohm_m_s": {"best conducting": {"300 K": [0.092, 0.91, 8.3, null], "600 K": [0.089, 0.86, 8.0, null], "900 K": [0.22, 0.83, 7.6, null]}, "second": {"300 K": [0.076, 0.75, 6.8, null], "600 K": [0.074, 0.71, 6.6, null], "900 K": [0.2, 0.69, 6.3, null]}, "third": {"300 K": [0.038, 0.37, 3.3, null], "600 K": [0.036, 0.35, 3.2, null], "900 K": [0.099, 0.34, 3.1, null]}}, "undoped_seebeck_coefficient_microvolt_per_K": {"300 K": -143, "600 K": -68, "900 K": -12}, "undoped_seebeck_coefficient_with_scattering_by_density_of_states_microvolt_per_K": {"300 K": -368, "600 K": -187, "900 K": -82}, "undoped_seebeck_coefficient_by_axis_microvolt_per_K": {"best conducting": {"300 K": -260, "600 K": -145, "900 K": -73}, "second": {"300 K": 28, "600 K": 47, "900 K": 88}, "third": {"300 K": -204, "600 K": -110, "900 K": -58}}, "undoped_conductivity_over_relaxation_time_1e18_per_ohm_m_s": {"300 K": 4.4e-05, "600 K": 0.017, "900 K": 0.16}, "undoped_conductivity_over_relaxation_time_by_axis_1e18_per_ohm_m_s": {"best conducting": {"300 K": 5.7e-05, "600 K": 0.023, "900 K": 0.21}, "second": {"300 K": 4.8e-05, "600 K": 0.019, "900 K": 0.18}, "third": {"300 K": 2.6e-05, "600 K": 0.01, "900 K": 0.096}}, "undoped_carriers_of_each_sign_per_cm3": {"300 K": 260000000000000.0, "600 K": 1.1e+17, "900 K": 1.3e+18}, "fermi_level_below_the_valence_band_top_eV": {"300 K": [-0.05, 0.02, 0.17, null], "600 K": [-0.16, -0.03, 0.16, null], "900 K": [-0.24, -0.1, 0.13, null]}, "conductivity_mass_in_electron_masses": {"300 K": [0.41, 0.42, 0.46, null], "600 K": [0.44, 0.44, 0.47, null], "900 K": [0.46, 0.47, 0.5, null]}, "seebeck_mass_in_electron_masses": {"300 K": [0.42, 0.42, 0.44, null], "600 K": [0.43, 0.43, 0.45, null], "900 K": [0.44, 0.45, 0.46, null]}, "highest_power_factor_over_relaxation_time_1e10_W_per_m_K2_s": {"300 K": 2.8, "600 K": 7.7, "900 K": 14}, "doping_at_that_power_factor_per_cm3": {"300 K": 3e+19, "600 K": 7e+19, "900 K": 1e+20}, "seebeck_coefficient_at_that_power_factor_microvolt_per_K": {"300 K": 130, "600 K": 136, "900 K": 137}, "gap_of_these_bands_eV": 0.51}, "structure": {"cell": {"a": 6.548, "b": 6.554, "c": 6.588, "alpha": 114.93, "beta": 111.56, "gamma": 101.66}, "sites": [["Ag", "1a", 0, 0, 0], ["Ag", "1a", 0.3433, 0.345, 0.9649], ["Ba", "1a", 0.679, 0.1716, 0.4743], ["Sn", "1a", 0.172, 0.6846, 0.4747], ["Se", "1a", 0.2008, 0.7072, 0.8784], ["Se", "1a", 0.5437, 0.6413, 0.4636], ["Se", "1a", 0.8009, 0.3023, 0.0711], ["S", "1a", 0.156, 0.0539, 0.4882]], "relaxed_in": "r²SCAN+rVV10", "starting_structure": "a calculated one from the Open Quantum Materials Database"}, "ground_state": {"method": "r²SCAN+rVV10", "program": "dft", "energy_above_hull_meV_per_atom": 4, "magnetic_order": "none"}, "notes_on_the_results": {"notes": ["The undoped crystal's own electrons and holes change the coefficient by 10 μV/K or more up to 10¹⁸ per cm³ at 600 K and up to 10¹⁹ at 900 K, and the second set's often at heavier doping and lower temperature too. Those values hang on the gap, and on giving electrons and holes the same relaxation time. r²SCAN usually makes a gap too narrow. HSE06 gives these bands a gap of 0.98 eV.", "The bands have a gap of 0.51 eV, against a gap of 0.51 eV without spin–orbit coupling.", "Within 0.3 eV of their top, the valence bands have maxima at the zone-boundary point k = (0.5, 0.5, −0.5) (one valley). Here k is in the reciprocal axes of the conventional cell. Valleys with a barrier of under 15 meV between them count as one.", "A null Seebeck coefficient at one doping is where the Fermi level would lie over 0.5 eV beyond the gap, which wasn't calculated."]}, "run_times": {"this_property": ["r²SCAN single point (8 atoms, 4×4×4 k-mesh): 17 s on 4 vCPUs (AMD EPYC).", "r²SCAN single point (8 atoms, 6×6×6 k-mesh): 13 s on 16 vCPUs (AMD EPYC).", "r²SCAN single point with band energies (8 atoms, 5×5×5 k-mesh, bands at 260 k-points): 26 s on 16 vCPUs (AMD EPYC).", "r²SCAN single point with band energies (8 atoms, 5×5×5 k-mesh, bands at 14 k-points): 33 s on 4 vCPUs (AMD EPYC).", "r²SCAN+SOC single point with band energies, 3 runs (8 atoms, 96 k-points): from 38 s (bands at 112 k-points) to 77 s (bands at 139 k-points) on 16 vCPUs (AMD EPYC), summing to 3.0 min.", "BoltzTraP2, band interpolation and Boltzmann transport (8 atoms, 4 bands, 357 irreducible k-points): 5 s on 4 vCPUs (AMD EPYC).", "BoltzTraP2, band interpolation and search for valleys (8 atoms, 4 bands, 357 irreducible k-points): 4 s on 4 vCPUs (AMD EPYC).", "Together these used 62 vCPU-minutes."]}}